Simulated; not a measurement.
{"formula": "C16H40Br6Mg4O5", "space_group": "I-4", "property": "orbital make-up of the electronic states", "method": {"name": "r²SCAN+rVV10, with Löwdin's projections of the states", "program": "our DFT code", "known_error": "In our tests on 61 crystals, our DFT code and VASP agreed within 0.05 eV on a centre and 1 point on a share nine times in ten, but another choice of orbitals often changes a share by 10 to 60% of itself, and typically moves a centre by 0.1 eV, or by 0.3 for an early metal's d and 0.7 for a metal's p."}, "notes": ["Our DFT code projects the states on free atoms' orbitals, made orthogonal by Löwdin's method, and our own script averages over energy, so counts and shares are approximate.", "A shell's centre is the mean energy of the middle 80% of its filled states, over all its element's atoms, and its marks are the means around their 10% and 90% points. Its count includes its share of the bonds, so a formally empty shell has one too.", "What a shell has below the lowest energy that is counted, as in the 2s bands of N, O and F, is left out, so its count can be short.", "Energies are from the valence-band top, and states are counted down to −12 eV. A shell may have gaps between its marks, so its centre is a mean and needn't be a level. Weight in a distant band can pull a mark far out, and the centre too.", "The shares of the highest filled and the lowest empty state are means over any states that are degenerate with them. Those within 0.3 eV can differ, since a flatter band nearby can outweigh that state.", "These states are calculated without spin–orbit coupling, which would split Br 4p.", "The remaining notes are on the crystal's structure and ground state.", "In a crystal of molecules, the gap in r²SCAN+rVV10 was typically 35 to 45% narrower than by G₀W₀ in our tests."], "caution": "Some of these results are doubtful; see the notes after them.", "values": {"filled_shells": {"H 1s": {"electrons_per_atom": 0.7, "centre_eV": -4.38, "lower_mark_eV": -9.5, "upper_mark_eV": -2.0}, "C 2p": {"electrons_per_atom": 3.1, "centre_eV": -4.21, "lower_mark_eV": -7.4, "upper_mark_eV": -2.0}, "O 2p": {"electrons_per_atom": 4.8, "centre_eV": -3.23, "lower_mark_eV": -7.7, "upper_mark_eV": -0.3}, "Br 4p": {"electrons_per_atom": 5.7, "centre_eV": -0.9, "lower_mark_eV": -2.1, "upper_mark_eV": -0.3}}, "shares_within_0.3_eV_of_the_valence_band_top_percent": {"Br 4p": 57, "O 2p": 39, "C 2p": 2, "H 1s": 1, "the rest": 1}, "shares_within_0.3_eV_of_the_conduction_band_bottom_percent": {"H 1s": 26, "C 2p": 8, "Br 4p": 4, "O 2p": 1, "the rest": 61}, "shares_of_the_highest_filled_state_percent": {"Br 4p": 61, "O 2p": 36, "C 2p": 1, "the rest": 1}, "shares_of_the_lowest_empty_state_percent": {"H 1s": 26, "C 2p": 8, "Br 4p": 4, "O 2p": 1, "the rest": 62}}, "structure": {"cell": {"a": 10.158, "c": 15.146}, "sites": [["Mg", "8g", 0.094, 0.1272, 0.9264], ["H", "8g", 0.0331, 0.1937, 0.5676], ["H", "8g", 0.0728, 0.611, 0.6358], ["H", "8g", 0.0693, 0.744, 0.7117], ["H", "8g", 0.0894, 0.6904, 0.1895], ["H", "8g", 0.0983, 0.1101, 0.414], ["H", "8g", 0.1139, 0.7659, 0.5118], ["H", "8g", 0.1069, 0.2586, 0.3038], ["H", "8g", 0.1426, 0.8205, 0.323], ["H", "8g", 0.1566, 0.6503, 0.3474], ["H", "8g", 0.2005, 0.7552, 0.8311], ["C", "8g", 0.0737, 0.8021, 0.5742], ["C", "8g", 0.1091, 0.71, 0.6487], ["C", "8g", 0.1913, 0.6993, 0.2117], ["C", "8g", 0.1983, 0.7312, 0.3088], ["O", "2a", 0, 0, 0], ["O", "8g", 0.1973, 0.2492, 0.8418], ["Br", "4e", 0, 0, 0.2102], ["Br", "8g", 0.0484, 0.6884, 0.9961]], "relaxed_in": "r²SCAN+rVV10", "starting_structure": "a measured one from the Crystallography Open Database"}, "ground_state": {"method": "r²SCAN+rVV10", "program": "our DFT code", "energy_above_hull_meV_per_atom": 104, "magnetic_order": "none"}, "notes_on_the_results": {"notes": ["The rest of the states lies in shells that aren't named, such as most elements' outer s, or in no orbital, as between the atoms. At the conduction-band bottom it is so large that the named shells are a poor description. Most metals' empty p shells aren't projected on, so their neighbours' counts and shares take in part of that weight.", "The remaining notes are on the crystal's structure and ground state.", "Its volume ends 7% smaller than in the measured structure from which it began. The calculation leaves out thermal and zero-point expansion."]}, "run_times": {"this_property": ["Our DFT code, r²SCAN+rVV10 single point with density of states (71 atoms, 4×4×4 k-mesh, 8×8×8 k-mesh for the density of states): 2.5 min on 16 vCPUs (AMD EPYC)."]}}